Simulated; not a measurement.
{"formula": "Ag2ZnSiTe4", "space_group": "I-4", "property": "self-trapping of a carrier as a small polaron", "of": {"carrier": "hole"}, "method": {"name": "r²SCAN+rVV10 supercell at one k-point, searched from several distortions in PBEsol, with the carrier's self-interaction avoided by taking its energy from an orbital of the distorted, neutral cell and its forces from a run with a twentieth of it", "program": "VASP 6.6.1, with our DFT code for the permittivities", "known_error": "In 34 cases in oxides and halides, of which only three were free holes, it agreed with measurement on whether a carrier traps itself."}, "notes": ["A starting distortion around a single atom was calculated for Te and Ag, and for no other element.", "Only a few of the crystal's bonds and sites were distorted, so a trap elsewhere isn't ruled out.", "The values leave out spin–orbit coupling.", "The remaining notes are on the crystal's structure and ground state.", "r²SCAN+rVV10 puts Cu's and Ag's filled d levels too high, so such a compound's gap is typically 0.6 to 1.1 eV too narrow, and can close.", "With spin–orbit coupling a gap in r²SCAN+rVV10 is usually too narrow, so it needn't be nearer the real one than the gap without."], "structure": {"cell": {"a": 6.303, "c": 11.82}, "sites": [["Ag", "2a", 0, 0, 0], ["Ag", "2c", 0, 0.5, 0.25], ["Zn", "2b", 0, 0, 0.5], ["Si", "2d", 0, 0.5, 0.75], ["Te", "8g", 0.2242, 0.2593, 0.627]], "relaxed_in": "r²SCAN+rVV10", "starting_structure": "a calculated one, made by putting other elements into a structure from the Materials Project or the Crystallography Open Database and relaxing it with the learned potential PET-OMat"}, "values": {"trapping_energy_eV": 0.0}, "ground_state": {"method": "r²SCAN+rVV10", "program": "our DFT code", "energy_above_hull_meV_per_atom": 0, "magnetic_order": "none"}, "notes_on_the_results": {"notes": ["The supercell has 48 atoms, and its images lie 11.6 Å apart. In that cell, at one mean-value k-point, away from Γ, VASP relaxed five starting distortions with PBEsol, in which none bound the hole, and then the likeliest of them with r²SCAN+rVV10. In r²SCAN+rVV10, at that k-point, the undistorted cell's highest filled orbital is 66% on Te and 28% on Ag, counting only what lies within spheres about the atoms.", "No self-trapped hole was found. From the likeliest starting structure it spread too far to count as localised in both functionals, even when the forces that it exerts on the atoms were artificially increased. So the trapping energy is given as 0. A large polaron, wider than the cell, isn't ruled out."]}, "run_times": {"this_property": ["Our DFT code, r²SCAN single point, 2 runs (8 atoms): 7 s (36 k-points) and 16 s (200 k-points) on 4 vCPUs (Intel Xeon).", "Our DFT code, r²SCAN single point with band energies, 2 runs (8 atoms, 36 k-points): 11 s (bands at 18 k-points) and 23 s (bands at 62 k-points) on 4 vCPUs (Intel Xeon).", "Our DFT code, r²SCAN DFPT Γ-point phonons, permittivity and Born charges with their ground state (8 atoms, 5×5×5 k-mesh, 6×6×6 k-mesh for the field's response in a reduced basis): 12 min on 16 vCPUs (Intel Xeon)."]}}